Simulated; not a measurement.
{"formula": "Sc2TaN3", "space_group": "Pnma", "property": "electric field gradients and quadrupole couplings", "method": {"name": "r²SCAN", "program": "dft", "known_error": "In our tests on 74 crystals, 83 quadrupole couplings of various elements lay typically 10% from the measured ones, and within 25% four times in five, though small ones can be far off."}, "notes": ["The gradients are for atoms at rest. Vzz is the tensor's principal value of largest size. A coupling is the size of eQVzz/h, for the isotope's tabulated quadrupole moment Q (Stone, IAEA, INDC(NDS)-0833, 2021). A site's number counts its element's sites in the structure's order.", "Spin–orbit coupling is left out, which can move the gradients at and beside Ta. In our tests it moved some heavy elements' by next to nothing, and Bi's in Bi₂Se₃ by over half."], "caution": "Some of these results are doubtful; see the notes after them.", "structure": {"cell": {"a": 6.268, "b": 4.432, "c": 9.415}, "sites": [["Sc", "4c", 0.1226, 0.25, 0.2473], ["Sc", "4c", 0.1259, 0.25, 0.917], ["Ta", "4c", 0.1257, 0.25, 0.5874], ["N", "4c", 0.3673, 0.25, 0.4199], ["N", "4c", 0.3748, 0.25, 0.75], ["N", "4c", 0.3789, 0.25, 0.0822]], "relaxed_in": "r²SCAN", "starting_structure": "a calculated one from the Alexandria database"}, "values": {"sites": {"Sc1": {"Vzz_1e21_V_per_m2": -0.73, "asymmetry": 0.26, "Vzz_axis": "along b (towards a neighbouring N)", "isotope": "45Sc", "quadrupole_coupling_size_MHz": 3.86, "highest_NQR_line_MHz": 0.822}, "Sc2": {"Vzz_1e21_V_per_m2": -0.52, "asymmetry": 0.77, "Vzz_axis": "along b (towards a neighbouring N)", "isotope": "45Sc", "quadrupole_coupling_size_MHz": 2.74, "highest_NQR_line_MHz": 0.55}, "Ta": {"Vzz_1e21_V_per_m2": 7.74, "asymmetry": 0.98, "isotope": "181Ta", "quadrupole_coupling_size_MHz": 593, "highest_NQR_line_MHz": 114}, "N1": {"Vzz_1e21_V_per_m2": 0.66, "asymmetry": 0.31, "isotope": "14N", "quadrupole_coupling_size_MHz": 0.325, "highest_NQR_line_MHz": 0.269}, "N2": {"Vzz_1e21_V_per_m2": 0.89, "asymmetry": 0.25, "isotope": "14N", "quadrupole_coupling_size_MHz": 0.438, "highest_NQR_line_MHz": 0.356}, "N3": {"Vzz_1e21_V_per_m2": -1.09, "asymmetry": 0.95, "isotope": "14N", "quadrupole_coupling_size_MHz": 0.539, "highest_NQR_line_MHz": 0.532}}}, "ground_state": {"method": "r²SCAN", "program": "dft", "energy_above_hull_meV_per_atom": 85, "magnetic_order": "none"}, "notes_on_the_results": {"notes": ["At Ta, N1, N2 and N3, a coarser mesh of k-points may change the gradient by up to a quarter, or by 0.04 × 10²¹ V/m² where it is small.", "Where the asymmetry is near 1, Vzz's sign and axis say little."]}, "run_times": {"this_property": ["r²SCAN single point with electric field gradients, 2 runs (24 atoms): 19 s (336 k-points) and 20 s (700 k-points) on 16 vCPUs (AMD EPYC)."]}}